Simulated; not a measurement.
{"formula": "K2CuGa3Se6", "space_group": "C2/c", "property": "a calculation that gave no result", "of": "the paramagnet's gap, local moments and mass enhancement, from its d electrons' repulsion", "method": {"name": "DFT+DMFT, starting from the crystal as relaxed in r²SCAN+rVV10", "program": "Quantum ESPRESSO 7.5", "settings": {"double_counting": "fixed", "kelvin": 600, "anion_u": true}, "in_general": "Dynamical mean-field theory solves open d shells' density–density repulsion by quantum Monte Carlo, without magnetic order, spin–orbit coupling or correlations between atoms. It starts from DFT, with a fixed U lowering anions' p levels. U is from linear response (±0.5 eV), and J 70% of the atom's. Gaps are mostly within 1 eV of measurement (Fe₂O₃'s is nearly doubled), γ within about threefold. Some Mott insulators stay metallic. Its bands are r²SCAN's, or PBEsol's if that loop fails, lets a d count run away or loses a high spin. In our tests its gaps on r²SCAN's and PBEsol's bands differed by up to about 0.8 eV, either way. On r²SCAN's its γ was lower in 9 of 10 metals, typically by 15%, and so further below measurement in 8. On r²SCAN's bands over a third of the high-spin oxides of Mn, Fe and Co didn't settle, and so got no values. On PBEsol's, the fluoride MnF₂'s gap is 2 to 4 eV too narrow. Quantum ESPRESSO gives the bands and U. TRIQS gives the orbitals and lattice sums, and w2dynamics the Monte Carlo, which TRIQS repeats. Our own scripts run the loop, fit the self-energy, and derive gaps, masses and γ."}, "notes": ["Its times may leave out other runs that it had begun."], "structure": {"cell": {"a": 10.986, "b": 11.01, "c": 20.649, "beta": 97.7}, "sites": [["K", "8f", 0.0861, 0.1924, 0.0811], ["K", "8f", 0.1706, 0.4331, 0.4187], ["Cu", "8f", 0.2505, 0.3129, 0.2501], ["Ga", "4e", 0, 0.0576, 0.25], ["Ga", "4e", 0, 0.5679, 0.25], ["Ga", "8f", 0.0336, 0.1874, 0.8817], ["Ga", "8f", 0.2173, 0.437, 0.6192], ["Se", "8f", 0.0867, 0.3003, 0.5484], ["Se", "8f", 0.1008, 0.4336, 0.1814], ["Se", "8f", 0.114, 0.0569, 0.6798], ["Se", "8f", 0.1349, 0.1922, 0.3186], ["Se", "8f", 0.1497, 0.3177, 0.82], ["Se", "8f", 0.1887, 0.0741, 0.9518]], "relaxed_in": "r²SCAN+rVV10", "starting_structure": "a measured one from the Crystallography Open Database"}, "notes_on_the_results": {"notes": ["In PBEsol without spin, the d shell of Cu has under 0.25 states in the nearest 1.5 eV of the filled bands or of the empty ones. That is this method's cut-off, so it finds no open shell to correlate."]}, "run_times": {"this_calculation": ["Quantum ESPRESSO, PBEsol ground state with its orbital projections (48 atoms): 6.5 min on 16 vCPUs (AMD EPYC)."]}}